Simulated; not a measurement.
{"formula": "MgPd6Cu2", "space_group": "P4_2/mnm", "property": "electric field gradients and quadrupole couplings", "method": {"name": "r²SCAN", "program": "our DFT code", "known_error": "In our tests on 74 crystals, 83 quadrupole couplings of various elements lay typically 10% from the measured ones, and within 25% four times in five, though small ones can be far off."}, "notes": ["The gradients are for atoms at rest. Vzz is the tensor's principal value of largest size. A coupling is the size of eQVzz/h, for the isotope's tabulated quadrupole moment Q (Stone, IAEA, INDC(NDS)-0833, 2021). A site's number counts its element's sites in the structure's order."], "caution": "Some of these results are doubtful; see the notes after them.", "values": {"sites": {"Mg": {"Vzz_1e21_V_per_m2": -0.48, "asymmetry": 0.34, "isotope": "25Mg", "quadrupole_coupling_size_MHz": 2.29, "highest_NQR_line_MHz": 0.673}, "Pd1": {"Vzz_1e21_V_per_m2": -2.19, "asymmetry": 0.06, "isotope": "105Pd", "quadrupole_coupling_size_MHz": 34.9, "highest_NQR_line_MHz": 10.5}, "Pd2": {"Vzz_1e21_V_per_m2": 2.31, "asymmetry": 0.57, "isotope": "105Pd", "quadrupole_coupling_size_MHz": 36.8, "highest_NQR_line_MHz": 10.5}, "Cu": {"Vzz_1e21_V_per_m2": -0.76, "asymmetry": 0.17, "Vzz_axis": "at right angles to c", "isotope": "63Cu", "quadrupole_coupling_size_MHz": 4.06, "highest_NQR_line_MHz": 2.04}}}, "structure": {"cell": {"a": 8.09, "c": 3.924}, "sites": [["Mg", "2a", 0, 0, 0], ["Pd", "4f", 0.3454, 0.3454, 0], ["Pd", "8i", 0.0091, 0.328, 0], ["Cu", "4g", 0.3198, 0.6802, 0]], "relaxed_in": "r²SCAN", "starting_structure": "a calculated one from the Alexandria database"}, "ground_state": {"method": "r²SCAN", "program": "our DFT code", "energy_above_hull_meV_per_atom": 25, "magnetic_order": "none"}, "notes_on_the_results": {"notes": ["By Löwdin's projections, Cu's d orbitals hold 9.78 electrons, and dxy + dx²−y² − (dxz + dyz)/2 − dz² is +0.01, with z along the axis of Vzz. These counts move charge from anions to cations, so they compare only between sites with like neighbours, and to about 0.03 electron. A positive imbalance makes Vzz more positive, but uneven p orbitals, which aren't counted, often outweigh it.", "The gradient at Pd1 and Pd2 is what is left of large parts that cancel. In our repeats of gradients over 0.3 × 10²¹ V/m² that passed our other checks, our DFT code's and VASP's sizes differed by over a quarter at 3 of 36 sites of Pd and 12 of 55 of Pt.", "At Mg, Pd1 and Pd2, a coarser mesh of k-points may change the gradient by up to a quarter, or by 0.04 × 10²¹ V/m² where it is small."]}, "run_times": {"this_property": ["Our DFT code, r²SCAN single point with electric field gradients (18 atoms, 704 k-points): 20 s on 16 vCPUs (AMD EPYC).", "Our DFT code, r²SCAN single point with electric field gradients (18 atoms, 350 k-points): 59 s on 4 vCPUs (Intel Xeon).", "Our DFT code, r²SCAN single point (18 atoms, 350 k-points): 63 s on 4 vCPUs (AMD EPYC).", "Together these used 13 vCPU-minutes."]}}